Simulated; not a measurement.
{"formula": "Tl2PbIn2Cl6", "space_group": "C2/m", "property": "spin–orbit splittings at the band edges", "method": {"name": "r²SCAN with spin–orbit coupling", "program": "dft", "known_error": "In our tests on 11 semiconductors with no atom heavier than tellurium, r²SCAN's split-off energies were typically 5% under the measured ones (in Carrier and Wei, arXiv:cond-mat/0403409), while its gaps are usually too narrow, and its spin splittings have had only one test against measurement (Sakano et al., arXiv:1205.3005)."}, "notes": ["The bands, and so the gap, were made self-consistent with spin–orbit coupling, with no atom moved.", "The crystal has an inversion, which with time reversal keeps every level twofold, so no band's spins are split.", "Coordinates of k are in the reciprocal axes of the conventional cell.", "The remaining notes are on the crystal's structure and ground state.", "Without spin–orbit coupling, the gap in r²SCAN+rVV10 of a halide of Tl or Pb is typically about 10% too narrow.", "With spin–orbit coupling a gap in r²SCAN+rVV10 is usually too narrow, so it needn't be nearer the real one than the gap without."], "structure": {"cell": {"a": 8.103, "b": 12.028, "c": 7.674, "beta": 103.71}, "sites": [["Tl", "4g", 0, 0.195, 0], ["Pb", "2c", 0, 0, 0.5], ["In", "4h", 0, 0.3593, 0.5], ["Cl", "4i", 0.1858, 0, 0.2193], ["Cl", "8j", 0.2093, 0.1735, 0.7001]], "relaxed_in": "r²SCAN+rVV10", "starting_structure": "a calculated one from the Alexandria database"}, "values": {"r²SCAN_gap_without_the_coupling_eV": 2.23, "r²SCAN_gap_with_the_coupling_eV": 1.93, "valence_top_at": "near k = (0.11, 0, 0.22)", "conduction_bottom_at": "zone-boundary point k = (0, 1, 0)", "valence_spin_splitting_meV": 0, "valence_spin_splitting_coefficient_α_eV_Å": 0, "conduction_spin_splitting_meV": 0, "conduction_spin_splitting_coefficient_α_eV_Å": 0}, "ground_state": {"method": "r²SCAN+rVV10", "program": "dft", "energy_above_hull_meV_per_atom": 81, "magnetic_order": "none"}, "notes_on_the_results": {"notes": ["Without the coupling, neither edge is a threefold level that lies clear of the other bands, so no split-off energy is given."]}, "run_times": {"this_property": ["r²SCAN single point, 2 runs (11 atoms): 11 s (24 k-points) and 26 s (5×5×5 k-mesh) on 4 vCPUs (Intel Xeon).", "r²SCAN single point with band energies (11 atoms, 24 k-points, bands at 76 k-points): 9 s on 16 vCPUs (Intel Xeon).", "r²SCAN single point with band energies (11 atoms, 24 k-points, bands at 15 k-points): 16 s on 4 vCPUs (Intel Xeon).", "r²SCAN+SOC single point with band energies (11 atoms, 24 k-points, with a search for the band edges over many further k-points): 18 s on 16 vCPUs (Intel Xeon).", "Together these used 11 vCPU-minutes."]}}